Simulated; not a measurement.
{"step": "MoO2Cl2* → MoOCl2* + O*", "face": "Mo(321)", "about": "Part of a network of reactions for the thermal atomic layer deposition of Mo on itself. The slab was cut from the crystal at rev-vdW-DF2's lattice (a = 3.149 Å), and is 8.2 Å thick, with its lowest 45% of atoms held. It has narrow (110) terraces, between close-packed steps. In rev-vdW-DF2's tests of this slab with Cl, CO and an adatom, a finer k-mesh than the energies' moved an energy of adsorption by up to 0.02 eV (0.9%), a wider cell (where the site was the same) by 0.010 eV (0.5%), and more held layers by 0.007 eV (0.4%), where the percentages are of those energies' mean size.", "method": "Plane-wave PAW DFT in our DFT code. rev-vdW-DF2 made the structures and vibrations, from starts that learned potentials proposed, and r²SCAN+rVV10, optB88-vdW and RPBE are single points on those structures. optB88-vdW is close kin to rev-vdW-DF2, so their agreement shows little, and RPBE has no dispersion, so it binds large fragments too weakly. A star marks what is adsorbed. Each fragment is alone in its cell on a clean face, where a film that grows is crowded and rough. Energies are electronic, with no zero-point energy unless they say so. The slab is Mo66, with its lowest 30 atoms held, in a cell of 1.11 nm² by 22.5 Å, with a dipole correction. Its k-mesh is 2×2 shifted for structures and 3×3 for energies, which are extrapolated from a Gaussian smearing of 0.2 eV. Each energy had a search for lower electronic states. rev-vdW-DF2's also tested for a magnet, and the other methods have spin only where it found one. Wavenumbers are with the slab held still, so by the reduced mass the stretch of a bond to one of its atoms is too low, by up to about half where that atom is much the lighter. Reactants and products are each at their lowest found, and apart, from runs that aren't among those timed here. For a metal complex that any cycle doses, a whole silane, H2, O2, O3 and N2O, that is only among the forms in which it lands from the gas. Free molecules and solids were relaxed in rev-vdW-DF2 too, in cells and meshes of their own, and each method has one cutoff for them and the slab. Atoms count as bonded within 1.22 times the sum of their covalent radii plus 0.1 Å, and hollows of different stacking aren't told apart.", "search": "The learned potential PET-MAD began 18 scans and 40 guesses with the bonds half made, and refined the lowest, which it also tried at 24 other places. Another learned potential climbed from 32 copies of the lowest tops. DFT tried 3 of the lowest paths, and a lower one may exist. Moves between sites and conformers are taken to be faster than the step. One calculator jumped between all these structures, which is the likely cause of any warning on its trajectory's energy.", "known_errors": ["Against 15 barriers of small molecules on Ru, Rh, Ir and NiAl, derived from measurements (three are those of functionals that match molecular beams, one of them RPBE), the mean absolute error was 0.41 eV (46% of the mean size) in rev-vdW-DF2, 0.50 (55%) in r²SCAN+rVV10, 0.35 (39%) in optB88-vdW and 0.16 (18%) in RPBE. On average rev-vdW-DF2 put the 7 from the gas 0.56 eV (77%) too low, the 5 splittings on the surface 0.29 eV (31%) too low and the 3 recombinations 0.28 eV (22%) too high. In rev-vdW-DF2, 29 differences between them of over 0.2 eV (0.87 on average) were 58% off, and 86% had the right sign. So rev-vdW-DF2 missed our pass mark (0.2 eV and 25%, with differences under 50% off and 85% right in sign). RPBE met it. Trends between faces are barely tested. No measured case had a halogen, a precursor or a large ligand, or was on Mo or a silicide.", "In all 26 whole reactions that were checked against tabulated enthalpies (of metal halides, carbonyls and RuO₄), all four methods put the way from the gaseous precursor to the film too far uphill, by a mean 1.6 to 1.9 eV a molecule (47% to 57% of the mean size). Their spread doesn't show this error, and how it's shared among the steps is unknown.", "A random 162 steps were searched again on PET-MAD alone, about three times as hard and from another seed. In rev-vdW-DF2 its top was over 0.1 eV lower (about 14% of a typical barrier) in 24, and that much higher in 11. Only 10 of the lower ones were converged saddles that lead to the products, and those were at most 0.5 eV lower.", "As a test of the program alone, VASP made r²SCAN+rVV10 single points on the same structures for 1099 steps of smaller fragments without spin. Its barriers differed from our DFT code's by a mean 0.004 eV (0.6% of their mean size), and by at most 0.03."], "outcome": "The top is a saddle that was converged on DFT's forces, with a negative curvature along its mode. DFT relaxations from its two sides gave the structures before and after it. Those could stop at 0.05 eV/Å, so either may be a shelf and no true minimum.", "top_above_the_reactants_eV": {"rev-vdW-DF2": 0.28, "r²SCAN+rVV10": 0.25, "optB88-vdW": 0.29, "RPBE": 0.3, "range": "0.05 eV, 18% of their mean size (0.04 eV without RPBE)"}, "top_above_the_free_molecule_eV": {"rev-vdW-DF2": -5.89, "r²SCAN+rVV10": -6.57, "optB88-vdW": -5.8, "RPBE": -3.85, "range": "2.72 eV, 49% of their mean size (0.77 eV without RPBE)", "signs": "agree"}, "reaction_energy_eV": {"rev-vdW-DF2": -0.39, "r²SCAN+rVV10": -0.43, "optB88-vdW": -0.35, "RPBE": -0.39, "range": "0.08 eV, 21% of their mean size (0.08 eV without RPBE)", "signs": "agree"}, "rates": {"about": "By transition-state theory, at kT/h over the highest in free energy of the top and the two sides, with no tunnelling, diffusion or count of equivalent paths. Where two fragments meet, a constant is per site, and is to be multiplied by both coverages. The adsorbate's atoms vibrate harmonically on a rigid slab, with imaginary modes and those under 50 cm⁻¹ raised to that, which understates the entropy of what is loosely bound.", "°C": [200, 300, 400], "forward": {"rev-vdW-DF2_zero_point_change_to_the_top_eV": -0.02, "rev-vdW-DF2_prefactor_over_the_top_at_300_°C_per_s": "1.2e+13", "log10_rate_constant_per_s": {"rev-vdW-DF2": [10.3, 10.8, 11.2], "r²SCAN+rVV10": [10.6, 11.1, 11.4], "optB88-vdW": [10.2, 10.7, 11.1], "RPBE": [10.1, 10.6, 11.0], "range": [0.5, 0.5, 0.4], "range_without_RPBE": [0.4, 0.4, 0.3]}}, "backward": {"rev-vdW-DF2_zero_point_change_to_the_top_eV": -0.02, "rev-vdW-DF2_prefactor_over_the_top_at_300_°C_per_s": "8.3e+12", "log10_rate_constant_per_s": {"rev-vdW-DF2": [5.9, 7.2, 8.1], "r²SCAN+rVV10": [5.9, 7.1, 8.0], "optB88-vdW": [6.2, 7.4, 8.2], "RPBE": [5.8, 7.0, 7.9], "range": [0.4, 0.4, 0.3], "range_without_RPBE": [0.3, 0.3, 0.2]}}, "from_the_gas": {"about": "Of an ideal gas that is trapped at every collision, and then either leaves or takes this step, on 15 sites a nm².", "collisions_per_site_and_s_at_10_Pa": [5700.0, 5200.0, 4800.0], "log10_chance_per_collision": {"rev-vdW-DF2": [0.0, 0.0, 0.0], "r²SCAN+rVV10": [0.0, 0.0, 0.0], "optB88-vdW": [0.0, 0.0, 0.0], "RPBE": [0.0, 0.0, 0.0], "range": [0.0, 0.0, 0.0], "range_without_RPBE": [0.0, 0.0, 0.0]}}}, "in_rev-vdW-DF2": {"apart": {"MoO2Cl2*": "Mo to 6 Mo; Cl to 1 Mo; Cl to 2 Mo; O to 2 Mo (×2)", "MoOCl2*": "Mo to 6 Mo; Cl to 2 Mo; Cl to 1 Mo; O to 3 Mo", "O*": "O to 3 Mo"}, "along_the_path": {"before": {"eV_against_the_top_on_the_structures_mesh": -0.1, "parting_Mo1–O4_Å": 2.07, "bonded": "Mo to 5 Mo; Cl to 1 Mo; Cl to 2 Mo; O to 2 Mo; O to 3 Mo"}, "top": {"eV_against_the_top_on_the_structures_mesh": 0.0, "parting_Mo1–O4_Å": 2.46, "bonded": "Mo to 6 Mo; Cl to 1 Mo; Cl to 3 Mo; O to 2 Mo; O to 3 Mo"}, "after": {"eV_against_the_top_on_the_structures_mesh": -0.37, "parting_Mo1–O4_Å": 3.5, "bonded": "Mo to 6 Mo; Cl to 1 Mo; Cl to 3 Mo; O to 2 Mo; O to 3 Mo"}}, "at_the_top": {"bonds_to_the_slab_Å": {"Mo1–Mo(s)": [2.6, 2.63, 2.68, 2.8, 3.19, 3.4], "Cl2–Mo(s)": [2.47], "Cl3–Mo(s)": [2.69, 2.79, 2.8], "O4–Mo(s)": [1.95, 2.04], "O5–Mo(s)": [2.06, 2.12, 2.2]}, "own_bonds_Å": {"Mo1–Cl2": 2.49, "Mo1–Cl3": 2.61, "Mo1–O4": 2.46, "Mo1–O5": 2.06}, "bader_charge_e": -2.5, "bader_charges_e": {"Mo1": 0.84, "Cl2": -0.59, "Cl3": -0.61, "O4": -1.04, "O5": -1.1}, "work_function_eV": {"clean": 4.45, "with_it": 4.71}, "d_band_centre_of_the_bonded_atoms_when_clean_eV": -0.19, "largest_move_of_a_slab_atom_Å": 0.18, "wavenumbers_cm-1": "127i 64 76 116 140 152 178 192 205 270 284 308 468 493 552", "structure_Å": "Mo1 0.00 0.00 0.83; Cl2 -2.01 0.49 2.23; Cl3 1.03 2.23 1.71; O4 0.12 -2.39 1.40; O5 1.91 -0.56 0.31; Mo(s) 0.88 -1.31 -1.48; Mo(s) -1.15 0.59 -1.43; Mo(s) -0.19 3.04 -0.68; Mo(s) 1.84 1.25 -0.67; Mo(s) -1.31 -2.16 0.08; Mo(s) -3.10 -0.21 0.12; Mo(s) 2.79 3.58 0.00; Mo(s) 0.83 -3.81 0.12; Mo(s) 3.78 -0.74 -0.67"}}, "doubts": ["Some of these results are doubtful; see the notes after them."], "notes_on_the_results": {"doubts": ["On PET-MAD the molecule broke as it landed in 71 of 112 tries, so it probably also has a faster way to split than this one."]}, "run_times": ["a search for a fragment's poses with the learned potential PET-MAD (71 atoms): 1,228 s on 16 vCPUs (AMD EPYC).", "a search for a step's saddles with the learned potential PET-MAD (71 atoms): 833 s on 16 vCPUs (AMD EPYC).", "rev-vdW-DF2 search for a saddle and its ends in our DFT code, with the learned potential PET-MAD choosing the steps, 2 runs (71 atoms): 448 to 1,385 s each on 16 vCPUs (AMD EPYC).", "rev-vdW-DF2 relaxation of a slab in our DFT code (66 atoms): 29 s on 16 vCPUs (AMD EPYC).", "rev-vdW-DF2 single point on a slab in our DFT code, with a search for lower electronic states, 3 runs (66 to 71 atoms): 15 to 565 s each on 16 vCPUs (AMD EPYC).", "r²SCAN+rVV10 single point on a slab in our DFT code, with a search for lower electronic states, 2 runs (66 to 71 atoms): 109 to 186 s each on 16 vCPUs (AMD EPYC).", "optB88-vdW single point on a slab in our DFT code, with a search for lower electronic states, 2 runs (66 to 71 atoms): 31 to 70 s each on 16 vCPUs (AMD EPYC).", "RPBE single point on a slab in our DFT code, with a search for lower electronic states, 2 runs (66 to 71 atoms): 29 to 59 s each on 16 vCPUs (AMD EPYC).", "searches for saddles and their ends with a learned potential, and not DFT (71 atoms): 26 s on one shared H100.", "rev-vdW-DF2 force constants of an adsorbate by finite differences in our DFT code (71 atoms): 503 s on 16 vCPUs (AMD EPYC)."]}